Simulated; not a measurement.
{"formula": "NiP2", "space_group": "C2/c", "property": "relaxed structure and ground state", "method": {"name": "r²SCANh", "program": "dft", "in_general": "The crystal is relaxed with density functional theory in a plane-wave PAW code, using r²SCANh, a hybrid of r²SCAN with a tenth of exact exchange, with spin. DFT starts from a learned potential's guess (PET-MAD or PET-OMat) where that lies near the starting structure, and from the starting structure too where the guess goes far. A few collinear magnetic orders are tried wherever a moment survives, and the relaxation keeps the starting symmetry unless such an order lowers it. All this is at 0 K, for perfectly ordered crystals, without zero-point energy, spin–orbit coupling, a Hubbard U or long-range dispersion forces. Here r²SCAN relaxes each crystal first and searches its magnetic orders. r²SCANh then relaxes it again on a coarser k-mesh, and its energy is corrected to the usual mesh by the change that r²SCAN shows between the two. That leaves an error of about 2 meV per atom in an insulator, and up to 20 in a metal. Where both functionals give a crystal no moments and a gap of over 0.15 eV, and r²SCAN shows that the coarser mesh displaces its structure, that is corrected in the same way.", "caveats": ["Elemental Ni's magnetic order and energy are in doubt, since its d orbitals have several states. In our tests in HSE06, a ferromagnet of lower symmetry lay 0.05 eV per atom below the cubic one that was compared."]}, "notes": ["Elemental Ni's magnetic order and energy are in doubt, since its d orbitals have several states. In our tests in HSE06, a ferromagnet of lower symmetry lay 0.05 eV per atom below the cubic one that was compared."], "values": {"volume_Å3_per_atom": 14.63, "density_g_per_cm3": 4.56, "formation_energy_eV_per_atom": -0.46, "band_gap_eV": 1.13, "least_direct_gap_eV": 1.19, "magnetic_order": "none"}, "structure": {"cell": {"a": 6.466, "b": 5.56, "c": 5.586, "beta": 119.02}, "sites": [["Ni", "4c", 0.25, 0.25, 0], ["P", "8f", 0.1946, 0.1153, 0.3333]], "relaxed_in": "r²SCANh", "starting_structure": "a measured one from the Crystallography Open Database", "before_relaxation": {"space_group": "C2/c", "cell": {"a": 6.352, "b": 5.604, "c": 5.621, "beta": 119.62}, "sites": [["Ni", "4c", 0.25, 0.25, 0], ["P", "8f", 0.1995, 0.1153, 0.3361]]}}, "measured": ["Measured at an unlisted temperature: a = 6.352 Å, b = 5.604 Å, c = 5.621 Å and β = 119.62° (Kristallografiya 45, 974, 2000; COD 1526196). The relaxed volume is 1.0% larger. In the measured cell, the relaxed fractional coordinates put every atom within 0.03 Å of its measured place."], "notes_on_the_results": {"notes": ["Relaxed NiP₂: space group C2/c, 6 atoms in the primitive cell, 14.63 Å³ per atom, 4.56 g/cm³", "Neighbours: Ni has 4 P at 2.19 Å [NiP₄ square]. P has 2 Ni at 2.19 Å and 2 P at 2.22 Å. The shortest Ni–Ni distance is 3.08 Å.", "Formation energy: −0.460 eV per atom, from ferromagnetic fcc Ni (space group Fm-3m) and black P (space group Cmce; measured enthalpies start from red P or else from white P, which lies higher).", "Magnetism: no moments. No lower state with moments came from a search in r²SCAN, or from a start with high spins in r²SCANh.", "r²SCAN had relaxed the crystal to 14.69 Å³ per atom.", "Band gap (r²SCANh): 1.13 eV, indirect, from a point near k = (0.44, 0.23, −0.41) to a point near k = (0.5, 0, −0.62). The least direct gap is 1.19 eV, at a point near k = (0.5, 0, −0.62). On this structure r²SCAN's gap is 0.50 eV, and its least direct gap is 0.54 eV. Here k is in the reciprocal axes of the conventional cell."]}, "run_times": {"this_calculation": ["r²SCAN single point, 5 runs (6 atoms): from 5 s (96 k-points, spin-polarised) to 10 s (480 k-points) on 4 vCPUs, summing to 36 s.", "r²SCAN relaxation (6 atoms, 216 k-points, 6 steps): 9 s on 4 vCPUs (AMD EPYC).", "r²SCANh single point, 3 runs (6 atoms): from 10 s (100 k-points) to 16 s (175 k-points) on 16 vCPUs, summing to 37 s.", "r²SCANh single point (6 atoms, 100 k-points, spin-polarised): 24 s on 16 vCPUs (AMD EPYC).", "r²SCANh relaxation (6 atoms, 100 k-points, 5 steps): 20 s on 16 vCPUs (AMD EPYC).", "r²SCAN single point with band energies (6 atoms, 240 k-points, bands at 398 k-points): 5 s on 16 vCPUs (AMD EPYC).", "r²SCAN single point with band energies, 3 runs (6 atoms, 240 k-points): from 7 s (bands at 30 k-points) to 9 s (bands at 75 k-points) on 4 vCPUs (Intel Xeon), summing to 24 s.", "r²SCANh single point with band energies (6 atoms, 175 k-points, bands at 8 k-points): 20 s on 16 vCPUs (AMD EPYC).", "Together these used 33 vCPU-minutes."]}}